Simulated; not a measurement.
{"film": "amorphous Ga₂O₃", "defect": "an oxygen vacancy", "method": "Plane-wave PAW DFT in VASP 6.6.1, with the potentials In_d, Ga_d_GW, Zn, O and H, at 450 eV, in a periodic amorphous cell of about 72 metal atoms, made self-consistent at the one k-point (¼, ¼, ¼). Each run begins with a rough one in PBEsol, which in a charged cell gives a BRMIX warning, as it starts from neutral atoms. Every run is a single point at a structure that r²SCAN relaxed in our DFT code, in a cell that a learned potential had quenched. A defect's structure is a minimum from a search about one site. It needn't be the lowest there, nor its charge the stable one. The cell has one defect for about 100 O, and a uniform background cancels any charge. Its O are matched to the perfect film's by the least movement, which also names any vacant site, and a distance from the defect is from the nearest of that site and its H. The O K edge is the absorption of X-rays by one O's 1s electron, in the dipole approximation, as the mean of three polarisations. The cell is made self-consistent, without spin, with a whole 1s electron or half of one taken from that O and from the cell, in the meta-GGA r²SCAN or LAK. With that density held, the empty levels are found at four special k-points. A line's energy is its level, plus the cost in total energy of the whole hole in the same functional, plus one constant for each method, which puts crystalline ZnO's highest peak at 537.6 eV, the median of seven published spectra, which span 1.1 eV. Lines are Gaussians, 1 eV wide at half height, and there are no vibrations or excitations of a second electron. Everything is for 528 to 548 eV. The edge is where the cross-section first reaches 0.25 Mb, the mean energy is weighted by it, and a peak is a maximum that stands out by 3% of the highest. An initial-state shift is the depth of r²SCAN's 1s level with no hole, less the mean in the perfect cell. For that, the levels of the half of the atoms that lie furthest from the defect are aligned with the perfect cell's. The O is the hydroxyl's, or at a vacancy the one within 4 Å whose level the vacancy changes most, up or down. It's compared with the O at the same site of the perfect film. A film's spectrum would be the mean over all its O. In, Ga and Zn count as bonded to O within 2.65, 2.35 and 2.5 Å, and to H within 2.45, 2.2 and 2.25, and H to O within 1.3.", "film's_making": "The film is modelled by 8 cubic, periodic and stoichiometric cells of 180 atoms, with no surface and no hydrogen of their own. A learned potential cooled each from a melt, at 10 K/ps from 1,900 to 700 K, at no pressure. r²SCAN relaxed the cells to zero pressure, though a cube keeps a shear stress of about 1 GPa, and aged them: it put a vacancy (neutral, and +2) or a proton at each O, or a hydride beside each metal atom, relaxed, undid that and relaxed again, and kept any form that was over 0.04 eV lower with no O–O or metal–metal bond. A wider search can still find lower ones. A sputtered or ALD film isn't made so, and its structure may differ.", "known_errors": "At three sites in r²SCAN with a whole hole, a 3×3×3 mesh in place of the four k-points changed the cross-section by 1% on average, and moved the edge and peaks by at most 0.1 eV, though a faint peak can come or go. No larger cell was tried, and no second code has repeated a spectrum.", "lab_check": "Six measured peaks of crystalline β-Ga₂O₃, In₂O₃ and Mg(OH)₂ were compared with our nearest ones. On the scale that we had fixed beforehand, from the highest peaks of ZnO and MgO, r²SCAN's with a whole hole were 1.0 eV off on average, or 30% of the peaks' spacing, which misses our bar of 15%. That matched different peaks of MgO, so after seeing the spectra we set the scale here on ZnO alone. On it the miss is 0.5 eV (15%) with a whole hole in either functional, which is no fresh test. Half a hole does as well on the oxides, but gives no separate first peak in the hydroxide. The heights weren't checked, and we found no measured spectrum of a film like these or of a defect.", "series": "O K edges: oxygen vacancies in amorphous Ga₂O₃", "cell": {"name": "cell 7, site 166", "atoms_with_no_defect": "Ga72 O108", "side_Å": 12.8, "film's_density_g/cm³": 5.26}, "charge": "0", "metals_about_the_vacant_site_in_the_perfect_film": "Ga3", "atoms_within_4_Å_of_the_defect_or_described_below,_by_their_numbers_in_this_cell,_xyz_in_Å": "the vacant site: 0.00 0.00 0.00; Ga 7: 0.44 0.04 1.43; Ga 64: -1.54 0.53 -0.02; Ga 42: 1.04 -0.42 -1.72; O 136: -0.11 1.10 -2.08; O 102: 1.46 -2.02 -0.87; O 103: 2.28 -0.29 1.41; O 151: -2.22 -0.18 -1.65; O 154: -0.26 -1.35 2.50; O 165: -2.63 -0.36 1.22; O 153: 0.65 1.58 2.54; O 122: 2.45 0.84 -1.65; O 97: -1.64 -2.65 0.19; Ga 53: 0.02 -3.15 -0.35; O 167: -2.10 2.39 -0.06; Ga 2: 1.31 2.33 -2.07; Ga 20: -1.99 -2.07 1.97; O 88: 0.79 -1.17 -3.41; Ga 31: -1.60 0.88 -3.31; O 170: 1.13 3.59 -0.75; Ga 28: 2.41 2.15 2.36", "O": "atom 136", "is": "the most changed O within 4 Å", "neighbours_(and_how_many_O_each_metal_has)": "Ga at 1.88 Å (4 O), Ga at 1.93 Å (4 O), Ga at 1.94 Å (5 O)", "from_the_defect_Å": 2.36, "in_the_perfect_film": "Ga at 1.84 Å (4 O), Ga at 1.87 Å (5 O), Ga at 2.06 Å (5 O)", "moved_from_there_Å": 0.21, "initial-state_shift_in_r²SCAN_eV": 0.44, "of_which_the_change_from_the_perfect_film_eV": 0.78, "absorption_in_the_perfect_film": {"cross-section_in_Mb_at_every_0.5_eV_from_528_eV": {"r²SCAN, whole hole": "0.00 0.00 0.00 0.00 0.00 0.00 0.00 0.02 0.07 0.22 0.51 0.76 0.84 0.83 0.76 0.75 0.77 0.79 0.80 0.98 1.04 0.98 1.01 0.98 0.83 0.64 0.49 0.44 0.42 0.39 0.36 0.36 0.36 0.33 0.32 0.34 0.32 0.30 0.29 0.28 0.28", "r²SCAN, half a hole": "0.00 0.00 0.00 0.00 0.00 0.00 0.01 0.04 0.11 0.24 0.42 0.56 0.65 0.72 0.76 0.73 0.76 0.75 0.82 1.00 1.06 1.12 1.28 1.36 1.22 0.92 0.70 0.63 0.59 0.55 0.52 0.50 0.44 0.40 0.41 0.39 0.37 0.35 0.33 0.32 0.31", "LAK, whole hole": "0.00 0.00 0.00 0.00 0.00 0.00 0.00 0.02 0.08 0.24 0.51 0.72 0.79 0.80 0.77 0.80 0.80 0.78 0.79 0.93 0.94 0.91 0.95 0.92 0.79 0.63 0.48 0.43 0.41 0.39 0.36 0.36 0.35 0.33 0.32 0.33 0.31 0.30 0.28 0.27 0.28"}, "peaks_in_eV_(and_Mb)": {"r²SCAN, whole hole": "534.2 (0.85), 537.8 (1.04), 539.1 (1.02)", "r²SCAN, half a hole": "539.4 (1.36)", "LAK, whole hole": "535.7 (0.80), 537.7 (0.96), 539.1 (0.96)"}, "edge_eV": {"r²SCAN, whole hole": 532.57, "r²SCAN, half a hole": 532.53, "LAK, whole hole": 532.52}, "mean_energy_eV": {"r²SCAN, whole hole": 538.82, "r²SCAN, half a hole": 539.31, "LAK, whole hole": 538.8}}, "absorption_with_the_defect": {"cross-section_in_Mb_at_every_0.5_eV_from_528_eV": {"r²SCAN, whole hole": "0.00 0.00 0.00 0.00 0.00 0.00 0.00 0.05 0.22 0.44 0.60 0.69 0.73 0.86 0.90 0.80 0.82 0.83 0.77 0.82 0.92 0.81 0.65 0.67 0.78 0.77 0.63 0.50 0.45 0.44 0.41 0.40 0.41 0.41 0.35 0.31 0.33 0.32 0.29 0.27 0.26", "r²SCAN, half a hole": "0.00 0.00 0.00 0.00 0.00 0.00 0.01 0.09 0.28 0.48 0.55 0.57 0.64 0.81 0.89 0.85 0.87 0.87 0.85 0.97 1.02 0.90 0.83 0.91 1.02 0.98 0.79 0.65 0.62 0.58 0.54 0.55 0.57 0.49 0.41 0.42 0.40 0.36 0.33 0.30 0.29", "LAK, whole hole": "0.00 0.00 0.00 0.00 0.00 0.00 0.01 0.07 0.25 0.45 0.59 0.65 0.68 0.83 0.91 0.83 0.83 0.81 0.75 0.80 0.86 0.72 0.58 0.63 0.74 0.74 0.62 0.48 0.44 0.44 0.41 0.39 0.40 0.40 0.34 0.31 0.32 0.31 0.29 0.27 0.25"}, "peaks_in_eV_(and_Mb)": {"r²SCAN, whole hole": "534.8 (0.91), 536.2 (0.84), 538.0 (0.92), 540.2 (0.80)", "r²SCAN, half a hole": "534.9 (0.89), 536.3 (0.88), 537.8 (1.03), 540.1 (1.03)", "LAK, whole hole": "534.9 (0.91), 537.9 (0.86), 540.2 (0.76)"}, "edge_eV": {"r²SCAN, whole hole": 532.06, "r²SCAN, half a hole": 531.93, "LAK, whole hole": 532.0}, "mean_energy_eV": {"r²SCAN, whole hole": 538.76, "r²SCAN, half a hole": 539.11, "LAK, whole hole": 538.73}}, "change_from_the_perfect_film_eV": {"edge": {"r²SCAN, whole hole": -0.51, "r²SCAN, half a hole": -0.6, "LAK, whole hole": -0.53}, "mean energy": {"r²SCAN, whole hole": -0.06, "r²SCAN, half a hole": -0.19, "LAK, whole hole": -0.07}}, "run_times": ["r²SCAN ground state, with core levels and field gradients, in VASP, 2 runs (179 to 180 atoms): 567 to 1,113 s each on 16 vCPUs (AMD EPYC).", "r²SCAN single point with a core hole, and its absorption at that density, in VASP, 2 runs (179 to 180 atoms): 2,130 to 2,517 s each on 16 vCPUs (AMD EPYC, Intel Xeon).", "r²SCAN single point with half a core hole, and its absorption at that density, in VASP, 2 runs (179 to 180 atoms): 2,193 to 2,366 s each on 16 vCPUs (AMD EPYC, Intel Xeon).", "LAK single point with a core hole, and its absorption at that density, in VASP, 2 runs (179 to 180 atoms): 2,146 to 2,374 s each on 16 vCPUs (AMD EPYC, Intel Xeon).", "LAK ground state, with core levels and field gradients, in VASP, 2 runs (179 to 180 atoms): 530 to 880 s each on 16 vCPUs (AMD EPYC)."]}